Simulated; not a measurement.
{"formula": "HfNbNi6", "space_group": "P-6m2", "property": "electric field gradients and quadrupole couplings", "method": {"name": "r²SCAN", "program": "our DFT code", "known_error": "In our tests on 74 crystals, 83 quadrupole couplings of various elements lay typically 10% from the measured ones, and within 25% four times in five, though small ones can be far off."}, "notes": ["The gradients are for atoms at rest. Vzz is the tensor's principal value of largest size. A coupling is the size of eQVzz/h, for the isotope's tabulated quadrupole moment Q (Stone, IAEA, INDC(NDS)-0833, 2021). A site's number counts its element's sites in the structure's order.", "Spin–orbit coupling is left out, which can move the gradients at and beside Hf. In our tests it moved some heavy elements' by next to nothing, and Bi's in Bi₂Se₃ by over half."], "caution": "Some of these results are doubtful; see the notes after them.", "values": {"sites": {"Hf": {"Vzz_1e21_V_per_m2": -9.74, "asymmetry": 0.0, "isotope": "177Hf", "quadrupole_coupling_size_MHz": 794, "highest_NQR_line_MHz": 170}, "Nb": {"Vzz_1e21_V_per_m2": -6.0, "asymmetry": 0.0, "Vzz_axis": "along c", "isotope": "93Nb", "quadrupole_coupling_size_MHz": 46.4, "highest_NQR_line_MHz": 7.74}, "Ni1": {"Vzz_1e21_V_per_m2": 2.77, "asymmetry": 0.97, "isotope": "61Ni", "quadrupole_coupling_size_MHz": 10.9, "highest_NQR_line_MHz": 6.23}, "Ni2": {"Vzz_1e21_V_per_m2": -4.72, "asymmetry": 0.82, "isotope": "61Ni", "quadrupole_coupling_size_MHz": 18.5, "highest_NQR_line_MHz": 10.2}}}, "structure": {"cell": {"a": 5.159, "c": 4.269}, "sites": [["Hf", "1a", 0, 0, 0], ["Nb", "1d", "1/3", "2/3", 0.5], ["Ni", "3j", 0.5049, 0.4951, 0], ["Ni", "3k", 0.8246, 0.1754, 0.5]], "relaxed_in": "r²SCAN", "starting_structure": "a calculated one, made by putting other elements into a structure from the Materials Project or the Crystallography Open Database and relaxing it with the learned potential PET-OMat"}, "ground_state": {"method": "r²SCAN", "program": "our DFT code", "energy_above_hull_meV_per_atom": 17, "magnetic_order": "none"}, "notes_on_the_results": {"notes": ["By Löwdin's projections, Nb's d orbitals hold 4.42 electrons, and dxy + dx²−y² − (dxz + dyz)/2 − dz² is −0.08, with z along the axis of Vzz. These counts move charge from anions to cations, so they compare only between sites with like neighbours, and to about 0.03 electron. A positive imbalance makes Vzz more positive, but uneven p orbitals, which aren't counted, often outweigh it.", "The gradient at Ni1 and Ni2 is less sure than the known error says. In our repeats of gradients over 0.3 × 10²¹ V/m² that passed our other checks, our DFT code's and VASP's sizes differed by over a quarter at 17 of 48 sites of Ni and 12 of 44 of Ir, against 4% of all others.", "At Hf, Ni1 and Ni2, a coarser mesh of k-points may change the gradient by up to a quarter, or by 0.04 × 10²¹ V/m² where it is small.", "Where the asymmetry is near 1, Vzz's sign and axis say little."]}, "run_times": {"this_property": ["Our DFT code, r²SCAN single point with electric field gradients (8 atoms, 4,864 k-points): 31 s on 16 vCPUs (AMD EPYC).", "Our DFT code, r²SCAN single point with electric field gradients (8 atoms, 2,205 k-points): 66 s on 4 vCPUs (AMD EPYC).", "Our DFT code, r²SCAN single point (8 atoms, 1,200 k-points): 46 s on 4 vCPUs (AMD EPYC).", "Together these used 16 vCPU-minutes."]}}